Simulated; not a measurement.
{"formula": "PtBr2Cl2", "space_group": "Cmmm", "property": "effective masses", "method": {"name": "r²SCAN+rVV10 without spin–orbit coupling or phonons, as the bare bands' conductivity masses, averaged over each edge's carriers at 300 K", "program": "The DFT code and BoltzTraP2 26.3.1"}, "notes": ["A carrier's mass is the harmonic mean over directions.", "The distance to the next band is the least at one k-point, among the states within 0.1 eV of the edge.", "Spin–orbit coupling on its heavy atoms can change the masses markedly.", "Values are capped at 50 mₑ. A heavier mass is only rough, and the interpolation's noise can make it far too light.", "Coordinates of k are in the reciprocal axes of the conventional cell."], "caution": "Some of these results are doubtful; see the notes after them.", "structure": {"cell": {"a": 7.816, "b": 8.379, "c": 3.69}, "sites": [["Pt", "2a", 0, 0, 0], ["Br", "4j", 0, 0.1998, 0.5], ["Cl", "4g", 0.2978, 0, 0]], "relaxed_in": "r²SCAN+rVV10", "starting_structure": "a calculated one from the Open Quantum Materials Database"}, "values": {"electron_mass_mₑ": 0.61, "electron_masses_by_direction_mₑ": {"along c": 0.45, "along b": 0.73, "along a": 0.76}, "electron_density_of_states_mass_mₑ": 1.4, "effective_density_of_conduction_states_at_300_K_per_cm3": 4.4e+19, "conduction_bottom_at": "near k = (0, 0.45, 0.24)", "distance_to_the_next_conduction_band_eV": 0.81, "hole_mass_mₑ": 2.1, "hole_masses_by_direction_mₑ": {"along c": 1.3, "along a": 1.5, "along b": "over 50"}, "hole_density_of_states_mass_mₑ": 4.3, "effective_density_of_valence_states_at_300_K_per_cm3": 2.2e+20, "valence_top_at": "Γ", "distance_to_the_next_valence_band_eV": 0.02}, "ground_state": {"method": "r²SCAN+rVV10", "program": "dft", "energy_above_hull_meV_per_atom": 3, "magnetic_order": "none"}, "notes_on_the_results": {"notes": ["Holes, whose edge lies at Γ: 1.32 mₑ along c, 1.53 along a and 50 along b, with a harmonic mean of 2.09. Their density-of-states mass, with all bands and valleys, is 4.26 mₑ. At the edge's own wavevector, the next band lies 0.20 eV lower. Among the states within 0.1 eV of the edge, that vertical distance falls to about 0.02 eV.", "With spin–orbit coupling the valence top is at the zone-boundary point k = (0, 1, 0), so the holes' masses may differ from these.", "The gap of these bands, 0.68 eV, is well under HSE06's with spin–orbit coupling, 1.60, so their edges may be other states than the real ones, or have other shapes.", "The remaining notes are on the crystal's structure and ground state.", "The crystal's relaxation began in space group P2/m with 5 atoms in the primitive cell, and ended within 0.03 Å of the higher symmetry of space group Cmmm.", "In our tests on compounds of Rh, Ir, Pd, Pt or Au with oxygen or a halogen, so narrow a gap in r²SCAN+rVV10 was typically 45 to 65% narrower than HSE06's, which may itself be too wide."], "on_the_method": {"known_error": "These bands' gap is far from HSE06's, which our tests don't cover, and a light band's mass can then be off by a factor of two or more."}}, "run_times": {"this_property": ["r²SCAN+rVV10 single point with band energies, 2 runs (5 atoms, 192 k-points): 7 s (bands at 1 k-point) and 11 s (bands at 125 k-points) on 4 vCPUs (Intel Xeon).", "r²SCAN+rVV10 single point with band energies, 4 runs (5 atoms, 192 k-points): from 4 s (bands at 257 k-points) to 12 s (bands at 283 k-points) on 16 vCPUs, summing to 32 s.", "BoltzTraP2, band interpolation and Boltzmann transport (5 atoms, 5 bands, 625 irreducible k-points): 12 s on 4 vCPUs (Intel Xeon).", "Together these used 11 vCPU-minutes."]}}